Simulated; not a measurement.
{"formula": "KCoIrCl6", "space_group": "C2", "property": "orbital make-up of the electronic states", "method": {"name": "r²SCAN+U+rVV10 (U = 2.3 eV on Co), with Löwdin's projections of the states", "program": "our DFT code", "known_error": "In our tests on eleven compounds of Cr to Ni, VASP's U, which acts on other orbitals than our DFT code's, gave the d states 1 to 9 points more of the valence edge, in one made the lowest empty state another band's, and moved the d states' centre up by up to 0.4 eV and the anion's p down by up to 0.6 in the five where those were compared, while another choice of orbitals often changes a share by 10 to 60% of itself."}, "notes": ["Our DFT code projects the states on free atoms' orbitals, made orthogonal by Löwdin's method, and our own script averages over energy, so counts and shares are approximate.", "A shell's centre is the mean energy of the middle 80% of its filled states, over all its element's atoms, and its marks are the means around their 10% and 90% points. Its count includes its share of the bonds, so a formally empty shell has one too.", "Energies are from the valence-band top, and states are counted down to −12 eV, or −17 for K 3p and Cl 3p. A shell may have gaps between its marks, so its centre is a mean and needn't be a level. Weight in a distant band can pull a mark far out, and the centre too.", "The U lowers the filled states of the shell that it acts on and raises the empty ones, so these figures depend on its size.", "The shares of the highest filled and the lowest empty state are means over any states that are degenerate with them. Those within 0.3 eV can differ, since a flatter band nearby can outweigh that state.", "The rest of the states lies in shells that aren't named, such as most elements' outer s, or in no orbital, as between the atoms. Most metals' empty p shells aren't projected on, so their neighbours' counts and shares take in part of that weight.", "These states are calculated without spin–orbit coupling, which would split Ir 5d.", "The remaining notes are on the crystal's structure and ground state.", "The crystal's structure is within 0.1 Å of space group P312.", "In our tests on five chlorides and bromides, the gap in r²SCAN with a U was up to 1.5 eV too narrow.", "With spin–orbit coupling a gap in r²SCAN+U+rVV10 is usually too narrow, so it needn't be nearer the real one than the gap without.", "r²SCAN+U+rVV10 can choose the wrong magnetic order, or give one to a crystal that really has none.", "With a U, an order of the d orbitals can distort a crystal far more than it really does."], "caution": "The crystal's structure or ground state is in some doubt; see the notes after the results.", "structure": {"cell": {"a": 6.174, "b": 10.765, "c": 6.897, "beta": 90.06}, "sites": [["K", "2a", 0, 0, 0], ["Co", "2b", 0, 0.6669, 0.5], ["Ir", "2b", 0, 0.3339, 0.5], ["Cl", "4c", 0.1347, 0.4945, 0.6967], ["Cl", "4c", 0.1709, 0.1839, 0.6958], ["Cl", "4c", 0.1879, 0.8228, 0.6944]], "relaxed_in": "r²SCAN+U+rVV10 (U = 2.3 eV on Co)", "starting_structure": "a calculated one from the Alexandria database"}, "values": {"filled_shells": {"K 3p": {"electrons_per_atom": 6.0, "centre_eV": -12.71, "lower_mark_eV": -12.7, "upper_mark_eV": -12.7}, "Co 3d": {"electrons_per_atom": 7.2, "centre_eV": -3.77, "lower_mark_eV": -5.7, "upper_mark_eV": -1.5}, "Ir 5d": {"electrons_per_atom": 7.4, "centre_eV": -2.15, "lower_mark_eV": -5.2, "upper_mark_eV": -0.1}, "Cl 3p": {"electrons_per_atom": 5.5, "centre_eV": -3.24, "lower_mark_eV": -5.3, "upper_mark_eV": -1.3}}, "shares_within_0.3_eV_of_the_valence_band_top_percent": {"Ir 5d": 61, "Cl 3p": 35, "Co 3d": 1, "the rest": 2}, "shares_within_0.3_eV_of_the_conduction_band_bottom_percent": {"Co 3d": 78, "Ir 5d": 10, "Cl 3p": 9, "the rest": 3}, "shares_of_the_highest_filled_state_percent": {"Ir 5d": 57, "Cl 3p": 39, "Co 3d": 2, "the rest": 1}, "shares_of_the_lowest_empty_state_percent": {"Co 3d": 81, "Cl 3p": 8, "Ir 5d": 8, "the rest": 3}, "other_spins_edge_below_the_valence_band_top_eV": 0.02, "other_spins_edge_above_the_conduction_band_bottom_eV": 0.27, "top_and_bottom_have_opposite_spins": false}, "ground_state": {"method": "r²SCAN+U+rVV10", "program": "our DFT code", "energy_above_hull_meV_per_atom": 25, "magnetic_order": "ferromagnetic", "kind_of_order_is_decided_in_this_method": false}, "notes_on_the_results": {"notes": ["The highest energy at which K 3p holds most of the states is −12.65 eV, and the next band begins 6.60 eV above that.", "The remaining notes are on the crystal's structure and ground state.", "The crystal's relaxation began in space group P312 with 9 atoms in the primitive cell, and didn't keep that symmetry.", "The magnetic order is undecided, since the lowest states are too close to rank with confidence.", "The electrons with a U may settle in several states, and this is the lowest that a search found in this cell."]}, "run_times": {"this_property": ["Our DFT code, r²SCAN+U+rVV10 single point with density of states (9 atoms, 100 k-points, 968-point k-mesh for the density of states, spin-polarised): 79 s on 16 vCPUs (Intel Xeon)."]}}